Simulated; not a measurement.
{"material": "amorphous SiO₂/largely crystalline HfO₂ with an oxide layer of Ti", "family": "dipole layers between amorphous silica and largely crystalline hafnia", "design": {"dopant": "Ti", "codopant": null, "share": 50}, "added_cations_1e14_per_cm2": {"Ti": 7.26}, "method": "Learned potentials made this structure. NEP89 quenched the two films, and PET-MAD relaxed them, and then, with every mass set to 25 u, melted the middle of the stack at 5000 K, held it at 3200 K for 4.5 ps, cooled it to 1400 K in 9 ps and then to 100 K, and relaxed it. r²SCAN at 500 eV (PAW, Γ point, dipole correction) then relaxed it for up to 12 steps, towards 0.12 eV/Å. Atoms tagged 0 stayed where the potentials put them, and those tagged 2 moved as one body. The undoped stacks' and crystalline oxides' values were calculated beforehand in the DFT code, with the same PAW files. A threshold shift is the vacuum step of a blank, which is the same stack with a layer of HfO₂, less this stack's.", "check_against_measurements": "This method missed its check: for six elements, differences between mean shifts were 0.32 V off, where 0.25 was allowed and predicting no change gives 0.44. That supports a large change's direction, and not its size. The other quantities are unchecked. Measured with Ti alone, in other stacks: about +0.25 V for 1 nm of its oxide (Maeng et al., Applied Physics Letters 96, 082905, 2010).", "limits": "There is no silicon channel, gate metal or fixed charge, and the layer was put at the interface by hand. The potentials have no explicit long-range electrostatics. PET-MAD's energies favour large dipoles more than r²SCAN's do, so it probably exaggerates differences between layers. The slab's free faces can set its gap. The melt's height is fixed by an assumed volume for each oxide, which the added thickness mostly repeats.", "note": "This is one small glass. Its step scatters from glass to glass by 0.6 to 1.2 V, depending on the layer, so only the mean of many is a prediction. A state's shares are as the DFT code divides it among the atoms, and another division would give other shares.", "zero_of_the_shifts": "The blank only adds HfO₂ to HfO₂, which should shift nothing, yet its vacuum step lies 0.26 ± 0.05 V from that of the stack with no layer, for an unknown cause. So the zero of these shifts is unsure by about that much, and those from the blank were mostly more negative than the measured ones. This layer's mean shift is negative from the blank and positive from the stack with no layer, so the calculation doesn't show which way it moves a threshold.", "threshold_shift_of_all_cells_V": {"mean": -0.029, "standard_error": 0.062, "cells": 127, "mean_from_the_stack_with_no_layer": 0.234}, "r2SCAN": {"vacuum_step_hafnia_less_silica_eV": -0.313, "slab_gap_eV": 3.062, "highest_filled_state_shares": {"Si": 0.0, "O": 0.94, "Hf": 0.04, "Ti": 0.01}, "lowest_empty_state_shares": {"Si": 0.01, "O": 0.19, "Hf": 0.01, "Ti": 0.8}, "threshold_shift_V": -0.083, "largest_force_left_eV_per_angstrom": 0.1, "dopants": {"Ti": {"effective_coordination_number": 4.54, "oxygen_bond_angstrom": 1.901, "share_of_its_oxygens_on_Si": 0.38, "share_of_its_oxygens_on_Hf": 0.55}}, "Si_O_Si_bridges": 40, "oxygens_on_one_Si": 16, "O_O_bonds": 0}, "structure_from_the_learned_potentials": {"cell_angstrom": [10.5, 10.5, 30.0], "elements": "Si O O Si Si Si Si O O Si Si O Si O O O O O O Si O O Si O O O O Si O Si O Si O O O O O O Si O O O Si O Si O Si Si O Si O Si Si O O Si O O O O O O O Si O Si O O O O O O O O O O Hf O O O O O O Hf Hf O Hf Hf Hf Hf O Hf O O Hf Hf Hf O O O O O O Hf Hf O O O O O O O Hf O O Hf O O O O O Hf O Hf O O O O O O O Hf O Hf O Hf Hf O O O Hf O Hf Hf Ti O O O O O O O Ti O O O O O O Ti Ti Ti O O Ti O Ti Ti", "tags": "111001111100101010001101100110101000101010111000011100101001101101110101111211211211111112111211211121221121112122111221211122121221121121112211111111111111111111111111", "positions_angstrom": [[1.684, 3.194, 14.172], [4.196, 4.552, 10.813], [4.091, 7.12, 10.759], [3.596, 3.694, 6.656], [5.059, 10.08, 8.476], [7.52, 2.544, 18.654], [2.719, 6.958, 14.257], [8.259, 4.544, 13.283], [7.303, 2.049, 13.038], [0.042, 8.207, 13.466], [6.963, 6.134, 8.244], [6.933, 4.547, 8.534], [9.566, 9.578, 10.963], [4.485, 0.013, 5.266], [1.962, 9.998, 15.36], [4.47, 0.942, 7.78], [2.04, 3.141, 12.552], [0.477, 1.61, 7.923], [4.698, 9.013, 7.328], [1.615, 8.083, 7.115], [10.109, 5.773, 19.72], [10.261, 5.882, 9.36], [4.222, 6.594, 6.609], [1.893, 5.772, 10.846], [10.239, 4.46, 11.432], [10.227, 4.294, 7.265], [6.672, 10.283, 8.643], [4.77, 8.526, 11.106], [4.191, 1.111, 16.749], [5.058, 1.201, 6.263], [10.081, 9.557, 14.262], [3.952, 9.093, 5.865], [10.196, 0.002, 9.806], [4.401, 7.62, 5.328], [2.312, 8.982, 5.906], [0.42, 6.954, 7.043], [7.713, 8.514, 14.286], [8.428, 6.353, 7.541], [4.245, 3.308, 9.741], [5.656, 6.439, 7.352], [10.432, 8.53, 11.871], [4.059, 3.789, 8.204], [2.94, 1.984, 11.844], [3.149, 2.208, 10.25], [7.158, 3.244, 9.432], [4.502, 2.638, 5.812], [7.608, 0.792, 7.744], [0.862, 3.185, 7.74], [8.03, 2.126, 8.615], [7.52, 7.548, 10.779], [2.285, 6.835, 18.488], [0.73, 4.892, 10.213], [9.959, 5.845, 7.782], [2.048, 3.235, 6.64], [8.577, 8.574, 10.172], [10.395, 0.1, 8.177], [6.702, 6.944, 9.564], [1.39, 3.783, 9.167], [3.802, 5.15, 6.008], [4.508, 9.596, 9.916], [2.31, 0.507, 12.194], [8.996, 0.065, 7.315], [7.887, 3.769, 10.761], [3.39, 5.822, 11.423], [0.916, 9.347, 7.916], [8.677, 4.754, 11.735], [5.72, 2.627, 9.824], [6.345, 8.37, 11.524], [6.688, 1.162, 6.428], [9.863, 6.878, 14.108], [2.917, 7.122, 7.524], [3.267, 5.991, 13.055], [3.494, 10.287, 20.579], [1.52, 3.933, 19.991], [9.207, 7.625, 20.954], [6.896, 0.299, 24.734], [2.963, 4.985, 18.235], [9.197, 10.199, 20.232], [8.826, 6.076, 23.094], [8.854, 1.164, 15.034], [1.22, 0.955, 20.198], [10.09, 4.035, 22.353], [5.506, 9.221, 16.025], [10.262, 0.711, 18.742], [6.972, 5.007, 17.17], [7.057, 6.856, 16.242], [3.831, 1.089, 18.914], [5.395, 6.802, 20.235], [0.371, 2.374, 21.433], [5.424, 5.876, 23.604], [4.611, 5.072, 17.096], [5.714, 2.393, 21.832], [4.088, 0.253, 14.353], [3.737, 9.467, 23.562], [7.16, 10.31, 19.944], [10.455, 5.994, 21.771], [7.763, 7.654, 22.388], [8.406, 3.943, 18.335], [5.975, 6.827, 13.708], [4.706, 8.005, 18.711], [6.809, 4.877, 24.578], [7.87, 8.81, 18.503], [0.529, 7.577, 22.858], [5.656, 9.918, 23.544], [2.77, 8.499, 19.427], [6.574, 8.479, 20.84], [7.57, 2.742, 22.644], [6.389, 6.081, 21.846], [6.918, 2.186, 20.121], [3.668, 7.641, 21.161], [2.148, 2.539, 22.479], [9.821, 2.625, 19.736], [2.901, 0.611, 22.306], [6.222, 7.946, 23.714], [4.192, 8.99, 12.54], [9.788, 7.928, 18.753], [4.092, 5.168, 19.955], [6.542, 0.331, 21.927], [4.782, 4.163, 22.581], [8.224, 1.139, 18.264], [3.67, 6.607, 24.106], [3.051, 4.136, 21.416], [2.889, 9.921, 17.974], [6.304, 8.167, 17.544], [8.705, 9.333, 23.005], [10.049, 0.867, 22.449], [3.069, 3.324, 15.015], [9.061, 2.463, 24.683], [6.64, 6.303, 18.72], [1.997, 5.702, 22.071], [4.617, 1.353, 23.13], [7.825, 6.388, 14.414], [5.588, 0.156, 18.808], [8.338, 0.992, 23.564], [0.865, 8.497, 20.096], [10.341, 9.339, 21.757], [8.463, 4.118, 23.779], [6.022, 2.013, 15.171], [4.096, 2.355, 20.613], [10.409, 9.506, 17.729], [2.62, 7.734, 22.862], [1.615, 9.666, 22.61], [4.594, 3.137, 16.27], [7.822, 3.04, 14.676], [3.697, 10.013, 16.22], [1.01, 1.708, 14.378], [6.394, 10.197, 13.398], [9.937, 6.76, 17.136], [3.394, 2.957, 18.036], [4.438, 2.103, 12.431], [6.357, 4.375, 15.302], [1.686, 8.062, 13.514], [2.772, 9.883, 13.539], [8.208, 6.356, 11.652], [8.719, 4.843, 15.785], [0.386, 1.548, 17.012], [0.53, 4.226, 14.581], [0.929, 4.542, 17.397], [3.788, 8.045, 14.823], [5.65, 8.521, 14.094], [8.274, 10.331, 13.776], [5.66, 1.371, 13.509], [1.874, 6.304, 15.446], [6.291, 3.03, 17.681], [0.196, 5.577, 15.917], [8.819, 0.002, 12.057], [0.297, 0.579, 15.532], [10.368, 4.223, 18.89]]}, "structure_after_r2SCAN": {"cell_angstrom": [10.5, 10.5, 30.0], "elements": "Si O O Si Si Si Si O O Si Si O Si O O O O O O Si O O Si O O O O Si O Si O Si O O O O O O Si O O O Si O Si O Si Si O Si O Si Si O O Si O O O O O O O Si O Si O O O O O O O O O O Hf O O O O O O Hf Hf O Hf Hf Hf Hf O Hf O O Hf Hf Hf O O O O O O Hf Hf O O O O O O O Hf O O Hf O O O O O Hf O Hf O O O O O O O Hf O Hf O Hf Hf O O O Hf O Hf Hf Ti O O O O O O O Ti O O O O O O Ti Ti Ti O O Ti O Ti Ti", "tags": "111001111100101010001101100110101000101010111000011100101001101101110101111211211211111112111211211121221121112122111221211122121221121121112211111111111111111111111111", "positions_angstrom": [[2.141, 2.936, 14.406], [4.365, 4.659, 10.74], [4.109, 7.243, 10.763], [3.596, 3.694, 6.656], [5.059, 10.08, 8.476], [8.165, 2.499, 18.705], [3.046, 6.953, 14.238], [8.522, 4.523, 13.325], [7.701, 2.02, 13.078], [0.391, 8.189, 13.413], [6.963, 6.134, 8.244], [6.933, 4.547, 8.534], [9.751, 9.543, 11.002], [4.485, 0.013, 5.266], [2.383, 9.788, 15.612], [4.47, 0.942, 7.78], [2.41, 3.075, 12.787], [0.477, 1.61, 7.923], [4.698, 9.013, 7.328], [1.615, 8.083, 7.115], [10.78, 5.755, 19.84], [10.318, 5.896, 9.354], [4.222, 6.594, 6.609], [1.995, 5.744, 10.851], [10.34, 4.424, 11.414], [10.227, 4.294, 7.265], [6.672, 10.283, 8.643], [4.844, 8.607, 11.182], [4.81, 1.057, 16.873], [5.058, 1.201, 6.263], [10.479, 9.505, 14.29], [3.952, 9.093, 5.865], [10.236, 0.003, 9.804], [4.401, 7.62, 5.328], [2.312, 8.982, 5.906], [0.42, 6.954, 7.043], [8.074, 8.499, 14.385], [8.428, 6.353, 7.541], [4.321, 3.364, 9.741], [5.656, 6.439, 7.352], [10.756, 8.548, 11.823], [4.059, 3.789, 8.204], [3.223, 1.966, 11.921], [3.237, 2.316, 10.34], [7.2, 3.256, 9.443], [4.502, 2.638, 5.812], [7.608, 0.792, 7.744], [0.862, 3.185, 7.74], [8.03, 2.126, 8.615], [7.599, 7.523, 10.805], [2.889, 6.788, 18.612], [0.8, 4.911, 10.204], [9.959, 5.845, 7.782], [2.048, 3.235, 6.64], [8.7, 8.548, 10.288], [10.395, 0.1, 8.177], [6.78, 6.982, 9.556], [1.39, 3.783, 9.167], [3.802, 5.15, 6.008], [4.576, 9.652, 9.961], [2.576, 0.495, 12.19], [8.996, 0.065, 7.315], [7.95, 3.764, 10.77], [3.509, 5.877, 11.38], [0.916, 9.347, 7.916], [8.785, 4.727, 11.742], [5.767, 2.632, 9.812], [6.427, 8.341, 11.571], [6.688, 1.162, 6.428], [10.185, 6.848, 13.954], [2.917, 7.122, 7.524], [3.516, 5.988, 13.008], [4.214, 10.247, 20.67], [2.217, 3.945, 20.095], [9.923, 7.622, 21.04], [7.611, 0.276, 24.821], [3.559, 4.923, 18.423], [9.888, 10.185, 20.304], [9.541, 6.052, 23.18], [9.298, 1.109, 15.124], [1.94, 0.958, 20.291], [10.805, 4.012, 22.439], [5.921, 9.138, 16.067], [10.971, 0.691, 18.856], [7.51, 4.998, 17.28], [7.53, 6.839, 16.333], [4.552, 1.031, 19.011], [6.09, 6.781, 20.329], [1.09, 2.361, 21.532], [6.139, 5.852, 23.69], [5.202, 5.009, 17.267], [6.42, 2.373, 21.929], [4.384, 0.286, 14.479], [4.451, 9.443, 23.648], [7.855, 10.278, 20.026], [11.167, 5.964, 21.874], [8.478, 7.63, 22.474], [9.016, 3.926, 18.455], [6.379, 6.776, 13.763], [5.332, 7.936, 18.781], [7.523, 4.853, 24.664], [8.53, 8.77, 18.564], [1.243, 7.553, 22.944], [6.371, 9.894, 23.63], [3.443, 8.457, 19.519], [7.266, 8.455, 20.929], [8.285, 2.718, 22.731], [7.088, 6.06, 21.927], [7.563, 2.125, 20.174], [4.351, 7.623, 21.242], [2.863, 2.515, 22.565], [10.518, 2.59, 19.834], [3.615, 0.587, 22.393], [6.937, 7.922, 23.8], [4.386, 9.076, 12.655], [10.421, 7.922, 18.789], [4.777, 5.145, 20.074], [7.256, 0.308, 22.013], [5.497, 4.139, 22.667], [8.926, 1.115, 18.356], [4.384, 6.583, 24.192], [3.763, 4.108, 21.53], [3.489, 9.923, 18.114], [6.885, 8.232, 17.615], [9.42, 9.309, 23.092], [10.764, 0.844, 22.536], [3.535, 3.206, 15.205], [9.776, 2.439, 24.77], [7.304, 6.31, 18.814], [2.712, 5.678, 22.158], [5.331, 1.329, 23.217], [8.231, 6.375, 14.482], [6.299, -0.012, 18.819], [9.053, 0.968, 23.651], [1.505, 8.594, 20.068], [11.055, 9.325, 21.845], [9.177, 4.095, 23.865], [6.459, 1.964, 15.184], [4.802, 2.306, 20.72], [10.956, 9.54, 17.661], [3.334, 7.711, 22.948], [2.33, 9.642, 22.696], [5.139, 3.094, 16.378], [8.249, 2.978, 14.733], [4.195, 10.001, 16.297], [1.69, 1.339, 14.518], [6.72, 10.169, 13.502], [10.476, 6.649, 17.264], [4.026, 2.892, 18.188], [4.773, 1.994, 12.393], [6.828, 4.323, 15.433], [2.034, 8.102, 13.546], [2.963, 10.045, 13.695], [8.3, 6.308, 11.627], [9.192, 4.84, 15.83], [0.941, 1.538, 17.077], [0.908, 3.85, 14.888], [1.528, 4.48, 17.518], [4.194, 7.89, 14.882], [5.961, 8.446, 14.12], [8.636, 10.279, 13.905], [6.047, 1.357, 13.51], [2.178, 6.201, 15.361], [6.942, 2.943, 17.714], [0.665, 5.379, 16.042], [9.088, -0.061, 12.164], [0.749, 0.342, 15.798], [10.962, 4.207, 19.001]]}, "run_times": ["melt and quench of 2 cells with the learned potential PET-MAD, 64 runs (168 atoms): 2,288 to 5,323 s each on 4 vCPUs (AMD EPYC, Intel Xeon).", "r²SCAN relaxation, 128 runs (168 atoms): 71 to 881 s each on 16 vCPUs (AMD EPYC, Intel Xeon).", "HSE06 single point, 4 runs (168 atoms): 429 to 846 s each on 16 vCPUs (AMD EPYC, Intel Xeon)."]}